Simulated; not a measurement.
{"subject": "Diffusion of Te along the coincidence interface of Cu(111) with Ru(0001)", "series": ["Solutes and the host's own atoms diffusing along the coincidence interface of Cu(111) with Ru(0001), in which the moving element changes", "Diffusion of Te along interfaces of Cu (fcc), in which the liner or cap changes"], "method": "Plane-wave PAW r²SCAN, at a cutoff of 450 eV, with no spin–orbit coupling, zero-point energy, tunnelling or entropy. The periodic cell has 417 sites and one defect, 15.8 Å from its images. Its size is fixed, as are the atoms at its second interface, 14.7 Å away through the Cu and 8.7 Å on the other side. The perfect crystal's cell has 108 sites, and meshes that are about as dense. A learned potential proposed the defect's forms and the hops between them, some of several atoms at once, from 4.5 Å into the Cu, where heights are negative, to 1.0 Å beyond the interface. The guest wasn't tried on the sites of the Ru or inside that, where it may lie lower. An optimiser of ours then relaxed on r²SCAN's forces the forms that might be lowest, and the forms and saddles of the lowest routes, aiming at 0.03 eV/Å, on 2 k-points and with a Gaussian smearing of 0.25 eV. Those runs had no spin. It passed by those of the host's hops that the potential, corrected by the case's DFT results, put about 0.3 eV or more under their route's top. Hops in which atoms pass from site to site in a ring round the cell were left out. Each relaxed hop was traced from end to end, in steps that move no atom by more than about 1 Å, so a short one may have no points but its ends and its top. No frequencies were calculated. Each energy is a single point on 12 k-points, with a search for lower electronic states, extrapolated from a smearing of 0.15 eV. There the program solves a few k-points and interpolates to the rest, and the search's trials take a coarser mesh. The other methods are such single points on r²SCAN's deciding structures, on 12 k-points, scaled to their own volume of Cu: PBEsol (360 eV, lengths × 0.9964) and RPBE (360 eV, lengths × 1.0269). Lengths, charges and moments are r²SCAN's. A route is a chain of hops that carries Te on without end, at least partly along the named direction, and its migration barrier is its highest point over that defect's lowest form. A guest and its vacancy or extra atom travel together, within about half the cell's width, so routes on which they part are left out. Each activation energy counts from the lowest state in its own cell, so where the interface binds the mover it can have a higher one than the crystal and still carry more. An activation energy adds the cost of forming that defect from the lowest state of Te in the same cell, with the host's atoms taken from or given to the perfect crystal.", "known_errors": "In random cases without a gap, a second search, twice as hard and on another potential, changed the easiest direction's value by 0.03 eV on average (2% of the mean value), and by over 0.1 eV in 4 of 32, and the other direction's by 0.02 eV on average (1% of the mean value), and by over 0.1 eV in 3 of 32. In tests, mostly of metals' grain boundaries, a new search in a cell of about twice the area changed the easiest direction's value by 0.15 eV on average (8% of the mean value), and by over 0.1 eV in 7 of 12, and the other direction's by 0.13 eV on average (6% of the mean value), and by over 0.1 eV in 3 of 11. One ordered boundary or interface at 0 K isn't a real one, which is more disordered and has many routes.", "lab_check": "This sort missed its lab check, of activation energies along wires' interfaces. Differences between liners or caps were off by 0.39 eV, or 128% of their measured size. Real liners and caps are often amorphous, and ours are crystals.", "clean_interface": {"method": "r²SCAN", "surface_cells_of_wire_and_partner": [13, 12], "angle_between_their_shortest_lattice_vectors_deg": 16.1, "wire_strain_percent": 0, "partner_principal_strains_percent": [-2.7, -2.7], "wire_thickness_A": 14.7, "partner_thickness_A": 8.7, "wire_atoms_in_a_full_layer": 13, "wire_atoms_added_at_the_interface": 0, "wires_outer_layers": [{"atoms": 13, "spacing_from_the_partners_first_layer_A": 2.29}], "pairs_across_the_interface": {"Cu-Ru": {"shortest_A": 2.47, "within_3.34_A": {"pairs_per_nm2": 58.4, "mean_A": 2.85}}}, "work_of_separation_J_m2": 3.27, "work_of_parting_one_layer_within_the_wire_J_m2": 3.22, "found_by": "learned potentials' searches over translations and the number of the wire's atoms, with the lowest forms relaxed in r²SCAN. The orientation and termination were chosen, and the interface was kept sharp."}, "doubts": ["This cell has three times the area of our usual one for this interface, in which a defect can join its own image, so other movers' values in that one aren't strictly comparable."], "in_the_perfect_crystal": [{"defect": "Te on a site", "searched": {"PET-MAD": {"starts": 5, "forms": 1}, "r²SCAN": {"forms": 1}}, "forms": [{"form": "A", "Te": {"neighbours_A": {"Cu": [2.63, 2.63, 2.63, 2.63, 2.64, 2.64, 2.64, 2.64, 2.64, 2.64, 2.64, 2.64]}, "next_atom_beyond_those_A": 3.61, "Voronoi_volume_A3": 12.9, "from_the_nearest_Cu_site_A": 0.0, "Bader_charge_e": -0.15}, "over_the_lowest_form_eV": {"r²SCAN": 0.0}}], "lowest_form_over_the_lowest_state_of_Te_here_eV": {"r²SCAN": 0.0, "PBEsol": 0.0, "RPBE": 0.0}}, {"defect": "Te in place of Cu, with one Cu vacancy", "searched": {"PET-MAD": {"starts": 20, "forms": 5, "paths": 9}, "r²SCAN": {"forms": 2, "paths": 2, "further_tops_looked_at": 2}}, "forms": [{"form": "A", "Te": {"neighbours_A": {"Cu": [2.57, 2.57, 2.57, 2.57, 2.63, 2.63, 2.71, 2.72, 2.72, 2.72, 2.76]}, "next_atom_beyond_those_A": 3.43, "Voronoi_volume_A3": 14.4, "from_the_nearest_Cu_site_A": 0.22, "Bader_charge_e": -0.14}, "emptiest_Cu_site_before_it_was_emptied": {"neighbours_A": {"Cu": [2.53, 2.53, 2.53, 2.53, 2.53, 2.53, 2.53, 2.53, 2.53, 2.53, 2.53, 2.53]}, "next_atom_beyond_those_A": 3.58, "Voronoi_volume_A3": 11.4}, "nearest_atom_to_that_site_now_A": 2.31, "Te_to_that_A": 2.31, "over_the_lowest_form_eV": {"r²SCAN": 0.0}}, {"form": "B", "Te": {"neighbours_A": {"Cu": [2.62, 2.63, 2.63, 2.63, 2.63, 2.64, 2.64, 2.65, 2.65, 2.65, 2.65, 2.65]}, "next_atom_beyond_those_A": 3.59, "Voronoi_volume_A3": 13.0, "from_the_nearest_Cu_site_A": 0.02, "Bader_charge_e": -0.15}, "emptiest_Cu_site_before_it_was_emptied": {"neighbours_A": {"Cu": [2.53, 2.53, 2.53, 2.53, 2.53, 2.53, 2.53, 2.53, 2.53, 2.53, 2.53, 2.53]}, "next_atom_beyond_those_A": 3.58, "Voronoi_volume_A3": 11.4}, "nearest_atom_to_that_site_now_A": 2.42, "Te_to_that_A": 4.36, "over_the_lowest_form_eV": {"r²SCAN": 0.55}}], "lowest_form_over_the_lowest_state_of_Te_here_eV": {"r²SCAN": 0.6, "PBEsol": 0.73, "RPBE": 0.54}, "main_hops": [{"hop": 1, "between_forms": ["A", "A"], "atoms_that_move_A": [["Te", 2.1]], "Te_at_the_top": {"neighbours_A": {"Cu": [2.46, 2.46, 2.46, 2.47, 2.82, 2.82, 2.82, 2.82]}, "next_atom_beyond_those_A": 3.35, "Voronoi_volume_A3": 15.9, "Bader_charge_e": -0.1}, "top_over_its_two_ends_eV": {"r²SCAN": [0.47, 0.47]}, "top_over_the_lowest_form_eV": {"r²SCAN": 0.47}}, {"hop": 2, "between_forms": ["A", "B"], "atoms_that_move_A": [["Cu", 2.41]], "Cu_at_the_top": {"neighbours_A": {"Cu": [2.33, 2.34, 2.35, 2.37]}, "next_atom_beyond_those_A": 2.67, "Voronoi_volume_A3": 14.6, "Bader_charge_e": 0.08}, "top_over_its_two_ends_eV": {"r²SCAN": [0.93, 0.39]}, "top_over_the_lowest_form_eV": {"r²SCAN": 0.93}}], "lowest_route_in_any_direction": {"hops_in_a_repeat": 7, "repeat_A": 2.53, "highest_hop": 2, "migration_barrier_eV": {"r²SCAN": 0.93, "PBEsol": 0.93, "RPBE": 0.79}}}, {"defect": "Te as an interstitial, or on a site beside an interstitial Cu atom", "not_calculated": "The learned potential put this defect's forms, and any routes that it found, over 1 eV above another's."}], "at_the_interface": [{"defect": "Te on a site", "searched": {"PET-MAD": {"starts": 26, "forms": 10}, "r²SCAN": {"forms": 4}}, "forms": [{"form": "A", "Te": {"height_A": -1.06, "neighbours_A": {"Cu": [2.54, 2.67, 2.67, 2.67, 2.67, 2.69, 2.71, 2.74, 2.75], "Ru": [2.6, 2.76, 2.86]}, "next_atom_beyond_those_A": 3.53, "Voronoi_volume_A3": 13.8, "from_the_nearest_Cu_site_A": 0.07, "Bader_charge_e": -0.06}, "over_the_lowest_form_eV": {"r²SCAN": 0.0}}, {"form": "B", "Te": {"height_A": -1.19, "neighbours_A": {"Ru": [2.52], "Cu": [2.56, 2.58, 2.62, 2.62, 2.64, 2.68, 2.71, 2.75, 2.77]}, "next_atom_beyond_those_A": 3.17, "Voronoi_volume_A3": 14.0, "from_the_nearest_Cu_site_A": 0.06, "Bader_charge_e": -0.04}, "over_the_lowest_form_eV": {"r²SCAN": 0.03}}, {"form": "C", "Te": {"height_A": -1.11, "neighbours_A": {"Cu": [2.54, 2.6, 2.61, 2.63, 2.65, 2.67, 2.74, 2.75, 2.83], "Ru": [2.54, 2.86, 3.04]}, "next_atom_beyond_those_A": 3.48, "Voronoi_volume_A3": 13.8, "from_the_nearest_Cu_site_A": 0.06, "Bader_charge_e": -0.06}, "over_the_lowest_form_eV": {"r²SCAN": 0.06}}], "lowest_form_over_the_lowest_state_of_Te_here_eV": {"r²SCAN": 0.0, "PBEsol": 0.0, "RPBE": 0.0}}, {"defect": "Te in place of Cu, with one Cu vacancy", "searched": {"PET-MAD": {"starts": 280, "forms": 230, "paths": 174}, "r²SCAN": {"forms": 14, "paths": 11, "further_tops_looked_at": 4}}, "forms": [{"form": "A", "Te": {"height_A": -1.06, "neighbours_A": {"Cu": [2.49, 2.5, 2.57, 2.77, 2.97], "Ru": [2.58, 2.61]}, "next_atom_beyond_those_A": 3.13, "Voronoi_volume_A3": 16.4, "from_the_nearest_Cu_site_A": 0.93, "Bader_charge_e": -0.01}, "emptiest_Cu_site_before_it_was_emptied": {"height_A": -1.24, "neighbours_A": {"Cu": [2.44, 2.46, 2.49, 2.51, 2.51, 2.51, 2.53, 2.59, 2.6], "Ru": [2.47]}, "next_atom_beyond_those_A": 3.17, "Voronoi_volume_A3": 12.2}, "nearest_atom_to_that_site_now_A": 1.61, "Te_to_that_A": 1.61, "over_the_lowest_form_eV": {"r²SCAN": 0.0}}, {"form": "B", "Te": {"height_A": -1.04, "neighbours_A": {"Cu": [2.47, 2.53, 2.6, 2.8, 2.92, 3.09], "Ru": [2.6, 2.62, 2.82]}, "next_atom_beyond_those_A": 3.3, "Voronoi_volume_A3": 16.3, "from_the_nearest_Cu_site_A": 0.88, "Bader_charge_e": -0.01}, "emptiest_Cu_site_before_it_was_emptied": {"height_A": -1.15, "neighbours_A": {"Cu": [2.44, 2.46, 2.47, 2.48, 2.52, 2.6, 2.6, 2.61, 2.63], "Ru": [2.51, 2.84, 3.04]}, "next_atom_beyond_those_A": 3.45, "Voronoi_volume_A3": 12.2}, "nearest_atom_to_that_site_now_A": 1.61, "Te_to_that_A": 1.61, "over_the_lowest_form_eV": {"r²SCAN": 0.01}}, {"form": "C", "Te": {"height_A": -1.19, "neighbours_A": {"Cu": [2.51, 2.53, 2.6, 2.65, 2.67, 2.71, 2.82, 2.96], "Ru": [2.52, 3.06]}, "next_atom_beyond_those_A": 3.28, "Voronoi_volume_A3": 15.5, "from_the_nearest_Cu_site_A": 0.38, "Bader_charge_e": -0.04}, "emptiest_Cu_site_before_it_was_emptied": {"height_A": -1.24, "neighbours_A": {"Cu": [2.44, 2.46, 2.49, 2.51, 2.51, 2.51, 2.53, 2.59, 2.6], "Ru": [2.47]}, "next_atom_beyond_those_A": 3.17, "Voronoi_volume_A3": 12.2}, "nearest_atom_to_that_site_now_A": 2.22, "Te_to_that_A": 2.22, "over_the_lowest_form_eV": {"r²SCAN": 0.16}}, {"form": "D", "Te": {"height_A": -1.05, "neighbours_A": {"Cu": [2.51, 2.52, 2.53, 2.8, 3.01, 3.1, 3.1, 3.12], "Ru": [2.58, 2.64, 2.99]}, "next_atom_beyond_those_A": 3.41, "Voronoi_volume_A3": 16.3, "from_the_nearest_Cu_site_A": 0.67, "Bader_charge_e": -0.02}, "emptiest_Cu_site_before_it_was_emptied": {"height_A": -1.24, "neighbours_A": {"Cu": [2.44, 2.46, 2.49, 2.51, 2.51, 2.51, 2.53, 2.59, 2.6], "Ru": [2.47]}, "next_atom_beyond_those_A": 3.17, "Voronoi_volume_A3": 12.2}, "nearest_atom_to_that_site_now_A": 1.97, "Te_to_that_A": 1.97, "over_the_lowest_form_eV": {"r²SCAN": 0.23}}, {"form": "E", "Te": {"height_A": -1.13, "neighbours_A": {"Cu": [2.52, 2.58, 2.58, 2.65, 2.66, 2.68, 2.72, 2.76], "Ru": [2.54, 2.87]}, "next_atom_beyond_those_A": 3.19, "Voronoi_volume_A3": 14.7, "from_the_nearest_Cu_site_A": 0.15, "Bader_charge_e": -0.06}, "emptiest_Cu_site_before_it_was_emptied": {"height_A": -1.12, "neighbours_A": {"Cu": [2.41, 2.44, 2.5, 2.53, 2.55, 2.57, 2.59, 2.6, 2.63], "Ru": [2.56, 2.68]}, "next_atom_beyond_those_A": 3.18, "Voronoi_volume_A3": 12.2}, "nearest_atom_to_that_site_now_A": 2.31, "Te_to_that_A": 2.49, "over_the_lowest_form_eV": {"r²SCAN": 0.66}}, {"form": "F", "Te": {"height_A": -1.12, "neighbours_A": {"Cu": [2.54, 2.59, 2.6, 2.63, 2.67, 2.74, 2.75, 2.75, 2.83], "Ru": [2.56, 2.8]}, "next_atom_beyond_those_A": 3.2, "Voronoi_volume_A3": 13.9, "from_the_nearest_Cu_site_A": 0.2, "Bader_charge_e": -0.05}, "emptiest_Cu_site_before_it_was_emptied": {"height_A": -1.15, "neighbours_A": {"Cu": [2.44, 2.46, 2.47, 2.48, 2.52, 2.6, 2.6, 2.61, 2.63], "Ru": [2.51, 2.84, 3.04]}, "next_atom_beyond_those_A": 3.45, "Voronoi_volume_A3": 12.2}, "nearest_atom_to_that_site_now_A": 2.09, "Te_to_that_A": 4.08, "over_the_lowest_form_eV": {"r²SCAN": 0.84}}], "lowest_form_over_the_lowest_state_of_Te_here_eV": {"r²SCAN": 0.2, "PBEsol": 0.31, "RPBE": 0.24}, "main_hops": [{"hop": 1, "between_forms": ["C", "D"], "atoms_that_move_A": [["Cu", 2.86], ["Te", 1.99]], "Te_at_the_top": {"height_A": -1.14, "neighbours_A": {"Cu": [2.48, 2.48, 2.56, 2.57, 2.6, 2.62, 2.76, 2.81], "Ru": [2.53, 3.0, 3.03]}, "next_atom_beyond_those_A": 3.31, "Voronoi_volume_A3": 13.6, "Bader_charge_e": -0.07}, "top_over_its_two_ends_eV": {"r²SCAN": [0.82, 0.76]}, "top_over_the_lowest_form_eV": {"r²SCAN": 0.98}}, {"hop": 2, "between_forms": ["one that isn't listed", "one that isn't listed"], "atoms_that_move_A": [["Cu", 3.08]], "Cu_at_the_top": {"height_A": -1.02, "neighbours_A": {"Cu": [2.29, 2.36], "Te": [2.48], "Ru": [2.61, 2.61, 2.71]}, "next_atom_beyond_those_A": 2.99, "Voronoi_volume_A3": 15.3, "Bader_charge_e": 0.07}, "top_over_the_lowest_form_eV": {"r²SCAN": 1.03}}, {"hop": 3, "between_forms": ["one that isn't listed", "one that isn't listed"], "atoms_that_move_A": [["Cu", 2.07], ["Te", 0.97]], "Te_at_the_top": {"height_A": -1.11, "neighbours_A": {"Cu": [2.5, 2.56, 2.66, 2.66, 2.76, 2.81, 2.83, 2.86, 2.89], "Ru": [2.56, 2.76]}, "next_atom_beyond_those_A": 3.17, "Voronoi_volume_A3": 14.5, "Bader_charge_e": -0.04}, "top_over_the_lowest_form_eV": {"r²SCAN": 1.09}}, {"hop": 4, "between_forms": ["E", "F"], "atoms_that_move_A": [["Cu", 2.03]], "Cu_at_the_top": {"height_A": -1.04, "neighbours_A": {"Cu": [2.35, 2.37, 2.44, 2.85, 2.91], "Ru": [2.49, 2.68]}, "next_atom_beyond_those_A": 3.05, "Voronoi_volume_A3": 15.1, "Bader_charge_e": 0.08}, "top_over_its_two_ends_eV": {"r²SCAN": [0.47, 0.28]}, "top_over_the_lowest_form_eV": {"r²SCAN": 1.12}}], "lowest_route_along_[-101]": {"hops_in_a_repeat": 17, "repeat_A": {"[-101]": 6.32, "[1-21]": 6.57}, "highest_hop": 4, "migration_barrier_eV": {"r²SCAN": 1.12, "PBEsol": 1.11, "RPBE": 0.97}}, "lowest_route_along_[1-21]": {"hops_in_a_repeat": 17, "repeat_A": {"[-101]": 6.32, "[1-21]": 6.57}, "highest_hop": 4, "migration_barrier_eV": {"r²SCAN": 1.12, "PBEsol": 1.11, "RPBE": 0.97}}}, {"defect": "Te as an interstitial, or on a site beside an interstitial Cu atom", "not_calculated": "The learned potential put this defect's forms, and any routes that it found, over 1 eV above another's."}], "result": {"in the perfect crystal": {"carried_in_r²SCAN_by": "Te in place of Cu, with one Cu vacancy", "activation_energy_eV": {"r²SCAN": 1.54, "PBEsol": 1.66, "RPBE": 1.34}}, "along [-101]": {"carried_in_r²SCAN_by": "Te in place of Cu, with one Cu vacancy", "activation_energy_eV": {"r²SCAN": 1.33, "PBEsol": 1.42, "RPBE": 1.21}}, "along [1-21]": {"carried_in_r²SCAN_by": "Te in place of Cu, with one Cu vacancy", "activation_energy_eV": {"r²SCAN": 1.33, "PBEsol": 1.42, "RPBE": 1.21}}, "segregation_energy_eV_negative_if_bound": {"r²SCAN": -0.5, "PBEsol": -0.5, "RPBE": -0.56}, "easiest_top_over_the_lowest_state_in_the_perfect_crystal_eV": {"r²SCAN": 0.83, "PBEsol": 0.93, "RPBE": 0.65}, "easiest_direction_less_the_perfect_crystal_eV": {"r²SCAN": -0.21, "PBEsol": -0.23, "RPBE": -0.12}, "agreement": "The methods agree on the sign. In r²SCAN, PBEsol and RPBE the activation energy is lower along the interface. They span 0.11 eV, or 48% of the largest.", "with_the_segregation_energy_counted": {"about": "That difference plus the segregation energy is the change in the activation energy of the flux of Te, while it's dilute and in equilibrium with the perfect crystal. A strongly bound one soon fills its sites, and then gains less.", "easiest_direction_less_the_perfect_crystal_eV": {"r²SCAN": -0.71, "PBEsol": -0.73, "RPBE": -0.68}, "agreement": "The methods agree on the sign. In r²SCAN, PBEsol and RPBE that flux has a lower activation energy along the interface. They span 0.05 eV, or 7% of the largest."}, "log10_rates": {"about": "The common logarithm of (kT/h) exp(−E/kT), per second, with that activation energy as E. The prefactor is assumed, and entropies and correlation are left out, so it may be off by a few powers of ten.", "at_100_C": {"easiest direction": {"r²SCAN": -5.1, "PBEsol": -6.3, "RPBE": -3.5, "spread": 2.8}, "perfect crystal": {"r²SCAN": -7.9, "PBEsol": -9.5, "RPBE": -5.2, "spread": 4.3}}, "at_400_C": {"easiest direction": {"r²SCAN": 3.2, "PBEsol": 2.5, "RPBE": 4.1, "spread": 1.6}, "perfect crystal": {"r²SCAN": 1.6, "PBEsol": 0.7, "RPBE": 3.1, "spread": 2.4}}}}, "structures": {"of": "Te in place of Cu, with one Cu vacancy, at the interface, relaxed in r²SCAN", "cell_A": [[-3.7923, 15.3264, 0.0], [-11.3769, -10.9474, 0.0], [0.0, 0.0, 23.3596]], "interface_at_z_A": 11.68, "symbols": "Ru Ru Ru Ru Ru Ru Ru Ru Ru Ru Ru Ru Ru Ru Ru Ru Ru Ru Ru Ru Ru Ru Ru Ru Ru Ru Ru Ru Ru Ru Ru Ru Ru Ru Ru Ru Cu Cu Cu Cu Cu Cu Cu Cu Cu Cu Cu Cu Cu Cu Cu Cu Cu Cu Cu Cu Cu Cu Cu Cu Cu Cu Cu Cu Cu Cu Cu Cu Cu Cu Cu Cu Cu Cu Cu Ru Ru Ru Ru Ru Ru Ru Ru Ru Ru Ru Ru Ru Ru Ru Ru Ru Ru Ru Ru Ru Ru Ru Ru Ru Ru Ru Ru Ru Ru Ru Ru Ru Ru Ru Ru Ru Ru Ru Ru Ru Ru Ru Ru Ru Ru Ru Ru Ru Ru Ru Ru Ru Ru Ru Ru Ru Ru Ru Ru Ru Ru Ru Ru Ru Ru Ru Ru Ru Ru Ru Ru Ru Ru Ru Ru Ru Ru Ru Ru Ru Ru Ru Ru Ru Ru Ru Ru Ru Ru Ru Ru Ru Ru Ru Ru Ru Ru Ru Ru Ru Ru Ru Ru Ru Ru Ru Ru Cu Cu Cu Cu Cu Cu Cu Cu Cu Cu Cu Cu Cu Cu Cu Cu Cu Cu Cu Cu Cu Cu Cu Cu Cu Cu Cu Cu Cu Cu Cu Cu Cu Cu Cu Cu Cu Cu Cu Cu Cu Cu Cu Cu Cu Cu Cu Cu Cu Cu Cu Cu Cu Cu Cu Cu Cu Cu Cu Cu Cu Cu Cu Cu Cu Cu Cu Cu Cu Cu Cu Cu Cu Cu Cu Cu Cu Cu Cu Cu Cu Cu Cu Cu Cu Cu Cu Cu Cu Cu Cu Cu Cu Cu Cu Cu Cu Cu Cu Cu Cu Cu Cu Cu Cu Cu Cu Cu Cu Cu Cu Cu Cu Cu Cu Cu Cu Cu Cu Cu Cu Cu Cu Cu Cu Cu Cu Cu Cu Cu Cu Cu Cu Cu Cu Cu Cu Cu Cu Cu Cu Cu Cu Cu Cu Cu Cu Cu Cu Cu Cu Cu Cu Cu Cu Cu Cu Cu Cu Cu Cu Cu Cu Cu Cu Cu Cu Cu Cu Cu Cu Cu Cu Cu Cu Cu Cu Cu Cu Cu Cu Cu Cu Cu Cu Cu Cu Cu Cu Cu Cu Cu Cu Cu Cu Cu Cu Cu Cu Cu Cu Cu Cu Cu Cu Cu Cu Cu Cu Cu Cu Cu Cu Cu Cu Cu Cu Cu Cu Cu Cu Cu Cu Cu Cu Cu Cu Cu Cu Cu Cu Cu Te", "lowest_form_A": [[-15.15, 4.38, 19.22], [-3.14, 3.22, 19.2], [-2.56, 0.69, 19.21], [-8.22, 4.76, 19.21], [-5.67, 4.04, 19.2], [-5.11, 1.44, 19.2], [-10.78, 5.44, 19.21], [-7.6, 2.21, 19.21], [-6.98, -0.37, 19.22], [-12.61, 3.62, 19.21], [-10.09, 2.89, 19.21], [-9.49, 0.32, 19.22], [-6.3, 6.56, 19.22], [5.71, 5.42, 19.2], [6.29, 2.88, 19.21], [0.62, 6.95, 19.21], [3.18, 6.23, 19.2], [3.74, 3.63, 19.2], [-1.93, 7.63, 19.21], [1.25, 4.4, 19.21], [1.86, 1.82, 19.22], [-3.76, 5.81, 19.21], [-1.25, 5.08, 19.21], [-0.64, 2.51, 19.22], [-12.62, 13.13, 19.22], [-0.62, 11.98, 19.2], [-0.04, 9.44, 19.21], [-5.7, 13.52, 19.21], [-3.14, 12.8, 19.2], [-2.58, 10.2, 19.2], [-8.25, 14.2, 19.21], [-5.07, 10.97, 19.21], [-4.46, 8.39, 19.22], [-10.09, 12.38, 19.21], [-7.57, 11.64, 19.21], [-6.96, 9.08, 19.22], [-2.05, 1.56, 21.5], [-12.31, 1.55, 21.6], [-13.63, 3.63, 21.5], [-8.44, -0.75, 21.44], [-9.72, 1.51, 21.48], [-11.02, 3.68, 21.46], [-5.84, -0.76, 21.48], [-7.1, 1.33, 21.5], [-8.45, 3.56, 21.46], [-3.31, -0.72, 21.46], [-4.51, 1.46, 21.6], [-5.96, 3.51, 21.6], [-7.22, 5.77, 21.48], [6.8, 3.75, 21.5], [-3.46, 3.74, 21.6], [-4.78, 5.82, 21.5], [0.41, 1.44, 21.44], [-0.87, 3.7, 21.48], [-2.17, 5.87, 21.46], [3.01, 1.43, 21.48], [1.75, 3.52, 21.5], [0.4, 5.75, 21.46], [5.54, 1.46, 21.46], [4.34, 3.64, 21.6], [2.89, 5.7, 21.6], [1.63, 7.96, 21.48], [0.48, 10.32, 21.5], [-9.78, 10.31, 21.6], [-11.1, 12.38, 21.5], [-5.91, 8.01, 21.44], [-7.19, 10.26, 21.48], [-8.49, 12.44, 21.46], [-3.31, 8.0, 21.48], [-4.57, 10.09, 21.5], [-5.92, 12.32, 21.46], [-0.78, 8.03, 21.46], [-1.98, 10.21, 21.6], [-3.43, 12.26, 21.6], [-4.69, 14.53, 21.48], [-1.04, 1.06, 12.81], [-4.24, 4.38, 12.84], [-3.56, 1.82, 12.83], [-9.23, 5.83, 12.84], [-6.71, 5.07, 12.83], [-6.11, 2.5, 12.83], [-5.45, 0.0, 12.83], [-8.6, 3.25, 12.82], [-8.02, 0.68, 12.82], [-7.37, -1.82, 12.83], [-11.22, 4.02, 12.82], [-10.58, 1.44, 12.85], [-6.32, 6.55, 14.95], [-3.17, 3.26, 14.96], [-2.53, 0.71, 14.94], [-8.21, 4.72, 14.93], [-5.68, 3.99, 14.96], [-5.06, 1.45, 14.97], [-10.75, 5.46, 14.92], [-7.58, 2.16, 14.95], [-6.95, -0.38, 14.95], [-12.66, 3.63, 14.95], [-10.12, 2.9, 14.92], [-9.49, 0.35, 14.94], [-1.06, 1.07, 17.1], [-4.21, 4.36, 17.12], [-3.59, 1.8, 17.12], [-9.28, 5.81, 17.08], [-6.75, 5.09, 17.1], [-6.12, 2.54, 17.12], [-5.48, -0.02, 17.1], [-8.64, 3.27, 17.08], [-8.02, 0.72, 17.11], [-13.7, 4.73, 17.1], [-11.16, 4.0, 17.07], [-10.54, 1.44, 17.1], [7.81, 3.25, 12.82], [4.6, 6.56, 12.84], [5.29, 4.01, 12.82], [-0.37, 8.02, 12.83], [2.12, 7.26, 12.83], [2.73, 4.7, 12.83], [3.39, 2.2, 12.81], [0.19, 5.42, 12.84], [0.81, 2.88, 12.81], [1.46, 0.37, 12.81], [-2.33, 6.23, 12.84], [-1.73, 3.64, 12.83], [2.53, 8.74, 14.94], [5.68, 5.45, 14.96], [6.31, 2.9, 14.94], [0.63, 6.91, 14.92], [3.16, 6.18, 14.96], [3.79, 3.64, 14.96], [-1.89, 7.66, 14.92], [1.26, 4.36, 14.94], [1.89, 1.81, 14.94], [-3.8, 5.82, 14.94], [-1.27, 5.09, 14.92], [-0.64, 2.53, 14.94], [7.79, 3.26, 17.1], [4.64, 6.55, 17.12], [5.26, 3.99, 17.11], [-0.43, 8.0, 17.08], [2.1, 7.28, 17.1], [2.73, 4.73, 17.12], [3.36, 2.17, 17.1], [0.2, 5.46, 17.08], [0.83, 2.91, 17.1], [-4.84, 6.92, 17.1], [-2.31, 6.19, 17.08], [-1.69, 3.63, 17.1], [1.5, 9.83, 12.8], [-1.73, 13.13, 12.83], [-1.04, 10.58, 12.83], [-6.7, 14.58, 12.84], [-4.21, 13.81, 12.82], [-3.59, 11.26, 12.83], [-2.93, 8.76, 12.82], [-6.14, 11.98, 12.84], [-5.5, 9.45, 12.81], [-4.84, 6.94, 12.82], [-8.66, 12.79, 12.84], [-8.04, 10.2, 12.82], [-3.8, 15.3, 14.94], [-0.64, 12.03, 14.96], [-0.0, 9.48, 14.94], [-5.69, 13.47, 14.92], [-3.16, 12.75, 14.96], [-2.53, 10.21, 14.96], [-8.22, 14.22, 14.92], [-5.06, 10.92, 14.94], [-4.42, 8.38, 14.94], [-10.12, 12.38, 14.94], [-7.6, 11.65, 14.92], [-6.96, 9.1, 14.94], [1.47, 9.83, 17.1], [-1.68, 13.12, 17.12], [-1.06, 10.56, 17.12], [-6.75, 14.57, 17.08], [-4.22, 13.85, 17.1], [-3.6, 11.3, 17.12], [-2.96, 8.74, 17.1], [-6.12, 12.03, 17.08], [-5.49, 9.48, 17.1], [-11.17, 13.48, 17.1], [-8.64, 12.75, 17.08], [-8.01, 10.2, 17.1], [-0.84, 0.69, 0.18], [-10.98, 0.73, 0.22], [-12.25, 2.95, 0.23], [-7.18, -1.46, 0.18], [-8.46, 0.7, 0.18], [-9.74, 2.9, 0.19], [-10.95, 5.11, 0.19], [-5.9, 0.71, 0.23], [-7.21, 2.86, 0.24], [-8.44, 5.06, 0.19], [-3.34, 0.7, 0.24], [-4.65, 2.9, 0.28], [-5.93, 5.07, 0.22], [-14.76, 4.36, 2.26], [-9.72, -0.03, 2.27], [-10.99, 2.17, 2.28], [-12.24, 4.38, 2.26], [-7.2, -0.01, 2.27], [-8.48, 2.16, 2.27], [-9.72, 4.35, 2.26], [-4.66, -0.02, 2.28], [-5.94, 2.16, 2.3], [-7.19, 4.34, 2.28], [-2.12, -0.04, 2.27], [-3.39, 2.16, 2.3], [-4.66, 4.36, 2.3], [-10.99, 3.62, 4.32], [-5.94, -0.75, 4.34], [-7.22, 1.44, 4.35], [-8.47, 3.62, 4.33], [-3.41, -0.76, 4.33], [-4.68, 1.43, 4.36], [-5.94, 3.62, 4.36], [-7.18, 5.82, 4.33], [-2.14, 1.42, 4.34], [-12.25, 1.43, 4.36], [-13.51, 3.63, 4.34], [-8.47, -0.76, 4.34], [-9.74, 1.43, 4.34], [-9.74, 2.89, 6.39], [-11.02, 5.1, 6.34], [-5.97, 0.71, 6.42], [-7.22, 2.9, 6.43], [-8.44, 5.1, 6.35], [-3.43, 0.69, 6.4], [-4.69, 2.88, 6.42], [-5.93, 5.09, 6.42], [-0.88, 0.68, 6.41], [-11.0, 0.68, 6.42], [-12.24, 2.89, 6.42], [-7.22, -1.49, 6.42], [-8.49, 0.69, 6.41], [-8.48, 2.14, 8.47], [-9.73, 4.46, 8.3], [-4.74, -0.03, 8.45], [-5.98, 2.17, 8.5], [-7.22, 4.38, 8.48], [-2.17, -0.04, 8.45], [-3.46, 2.12, 8.48], [-4.7, 4.32, 8.5], [-14.77, 4.35, 8.5], [-9.76, -0.12, 8.46], [-11.0, 2.12, 8.48], [-12.28, 4.36, 8.44], [-7.25, -0.04, 8.52], [-7.35, 5.9, 10.54], [-12.21, 1.34, 10.59], [-9.64, 1.08, 10.54], [-13.49, 3.57, 10.56], [-5.98, -0.9, 10.55], [-3.54, -0.77, 10.44], [-7.18, 1.44, 10.57], [-4.77, 1.4, 10.59], [-2.22, 1.43, 10.56], [-6.03, 3.67, 10.58], [-8.42, -0.9, 10.59], [8.01, 2.88, 0.18], [-2.13, 2.92, 0.22], [-3.41, 5.14, 0.24], [1.67, 0.73, 0.18], [0.38, 2.89, 0.17], [-0.89, 5.1, 0.19], [-2.1, 7.3, 0.19], [2.95, 2.9, 0.22], [1.63, 5.05, 0.23], [0.41, 7.25, 0.19], [5.51, 2.89, 0.23], [4.2, 5.09, 0.28], [2.92, 7.26, 0.22], [-5.91, 6.55, 2.26], [-0.88, 2.15, 2.26], [-2.15, 4.36, 2.28], [-3.4, 6.57, 2.27], [1.65, 2.17, 2.25], [0.36, 4.35, 2.26], [-0.87, 6.54, 2.26], [4.2, 2.17, 2.27], [2.91, 4.35, 2.29], [1.66, 6.53, 2.27], [6.74, 2.15, 2.26], [5.46, 4.35, 2.29], [4.19, 6.56, 2.3], [-2.15, 5.81, 4.33], [2.9, 1.45, 4.32], [1.62, 3.62, 4.32], [0.37, 5.81, 4.32], [5.45, 1.43, 4.31], [4.17, 3.62, 4.34], [2.91, 5.81, 4.34], [1.66, 7.99, 4.33], [6.71, 3.61, 4.33], [-3.41, 3.62, 4.35], [-4.67, 5.82, 4.35], [0.38, 1.43, 4.33], [-0.9, 3.61, 4.32], [-0.91, 5.06, 6.37], [-2.17, 7.27, 6.38], [2.87, 2.91, 6.38], [1.62, 5.08, 6.38], [0.37, 7.26, 6.37], [5.42, 2.89, 6.38], [4.16, 5.07, 6.41], [2.92, 7.26, 6.4], [7.98, 2.9, 6.39], [-2.16, 2.86, 6.4], [-3.42, 5.07, 6.41], [1.63, 0.71, 6.4], [0.35, 2.88, 6.4], [0.36, 4.34, 8.43], [-0.94, 6.51, 8.39], [4.08, 2.22, 8.4], [2.87, 4.39, 8.46], [1.63, 6.55, 8.43], [6.7, 2.21, 8.43], [5.41, 4.34, 8.48], [4.18, 6.52, 8.48], [-5.96, 6.54, 8.51], [-0.91, 2.12, 8.48], [-2.17, 4.28, 8.43], [-3.45, 6.51, 8.46], [1.6, 2.18, 8.48], [1.52, 8.05, 10.52], [-3.41, 3.53, 10.58], [-0.78, 3.6, 10.51], [-4.75, 5.72, 10.57], [2.82, 1.38, 10.52], [-2.17, 5.64, 10.44], [5.3, 1.73, 10.42], [1.65, 3.7, 10.55], [4.05, 3.73, 10.58], [0.35, 5.89, 10.41], [6.69, 3.72, 10.56], [2.86, 5.91, 10.57], [0.38, 1.43, 10.59], [1.69, 9.45, 0.18], [-8.45, 9.49, 0.22], [-9.73, 11.71, 0.23], [-4.65, 7.3, 0.18], [-5.94, 9.46, 0.18], [-7.21, 11.67, 0.19], [-8.42, 13.87, 0.19], [-3.37, 9.46, 0.22], [-4.68, 11.62, 0.23], [-5.91, 13.82, 0.19], [-0.81, 9.46, 0.24], [-2.12, 11.66, 0.28], [-3.4, 13.83, 0.22], [-12.24, 13.12, 2.26], [-7.19, 8.73, 2.26], [-8.46, 10.93, 2.28], [-9.72, 13.14, 2.27], [-4.67, 8.75, 2.26], [-5.95, 10.92, 2.27], [-7.19, 13.11, 2.26], [-2.13, 8.74, 2.28], [-3.4, 10.92, 2.29], [-4.66, 13.1, 2.27], [0.41, 8.72, 2.27], [-0.86, 10.92, 2.3], [-2.13, 13.12, 2.3], [-8.47, 12.38, 4.33], [-3.42, 8.02, 4.34], [-4.68, 10.2, 4.34], [-5.94, 12.38, 4.32], [-0.88, 8.0, 4.33], [-2.15, 10.19, 4.35], [-3.4, 12.38, 4.35], [-4.66, 14.56, 4.33], [0.39, 10.18, 4.34], [-9.73, 10.19, 4.35], [-10.99, 12.39, 4.34], [-5.93, 8.01, 4.33], [-7.21, 10.18, 4.33], [-7.21, 11.64, 6.38], [-8.49, 13.84, 6.38], [-3.44, 9.48, 6.41], [-4.67, 11.66, 6.39], [-5.94, 13.84, 6.38], [-0.9, 9.45, 6.4], [-2.15, 11.65, 6.42], [-3.39, 13.85, 6.4], [1.64, 9.43, 6.4], [-8.48, 9.44, 6.4], [-9.73, 11.64, 6.4], [-4.68, 7.28, 6.42], [-5.95, 9.47, 6.4], [-5.93, 10.95, 8.44], [-7.21, 13.11, 8.39], [-2.22, 8.73, 8.45], [-3.42, 10.94, 8.48], [-4.64, 13.15, 8.44], [0.32, 8.69, 8.45], [-0.91, 10.89, 8.49], [-2.12, 13.1, 8.49], [-12.26, 13.06, 8.49], [-7.2, 8.74, 8.48], [-8.46, 10.88, 8.44], [-9.74, 13.08, 8.46], [-4.71, 8.74, 8.5], [-4.75, 14.68, 10.54], [-9.67, 10.17, 10.57], [-7.05, 10.22, 10.53], [-10.96, 12.29, 10.57], [-3.53, 7.85, 10.55], [-8.37, 12.28, 10.44], [-1.1, 7.91, 10.46], [-4.63, 10.26, 10.55], [-2.24, 10.14, 10.59], [-5.87, 12.51, 10.44], [0.24, 10.07, 10.56], [-3.38, 12.46, 10.57], [-5.96, 8.0, 10.6], [-9.97, 3.55, 10.62]], "top_of_the_easiest_route_A": [[-15.15, 4.38, 19.22], [-3.14, 3.22, 19.2], [-2.56, 0.69, 19.21], [-8.22, 4.76, 19.21], [-5.67, 4.04, 19.2], [-5.11, 1.44, 19.2], [-10.78, 5.44, 19.21], [-7.6, 2.21, 19.21], [-6.98, -0.37, 19.22], [-12.61, 3.62, 19.21], [-10.09, 2.89, 19.21], [-9.49, 0.32, 19.22], [-6.3, 6.56, 19.22], [5.71, 5.42, 19.2], [6.29, 2.88, 19.21], [0.62, 6.95, 19.21], [3.18, 6.23, 19.2], [3.74, 3.63, 19.2], [-1.93, 7.63, 19.21], [1.25, 4.4, 19.21], [1.86, 1.82, 19.22], [-3.76, 5.81, 19.21], [-1.25, 5.08, 19.21], [-0.64, 2.51, 19.22], [-12.62, 13.13, 19.22], [-0.62, 11.98, 19.2], [-0.04, 9.44, 19.21], [-5.7, 13.52, 19.21], [-3.14, 12.8, 19.2], [-2.58, 10.2, 19.2], [-8.25, 14.2, 19.21], [-5.07, 10.97, 19.21], [-4.46, 8.39, 19.22], [-10.09, 12.38, 19.21], [-7.57, 11.64, 19.21], [-6.96, 9.08, 19.22], [-2.05, 1.56, 21.5], [-12.31, 1.55, 21.6], [-13.63, 3.63, 21.5], [-8.44, -0.75, 21.44], [-9.72, 1.51, 21.48], [-11.02, 3.68, 21.46], [-5.84, -0.76, 21.48], [-7.1, 1.33, 21.5], [-8.45, 3.56, 21.46], [-3.31, -0.72, 21.46], [-4.51, 1.46, 21.6], [-5.96, 3.51, 21.6], [-7.22, 5.77, 21.48], [6.8, 3.75, 21.5], [-3.46, 3.74, 21.6], [-4.78, 5.82, 21.5], [0.41, 1.44, 21.44], [-0.87, 3.7, 21.48], [-2.17, 5.87, 21.46], [3.01, 1.43, 21.48], [1.75, 3.52, 21.5], [0.4, 5.75, 21.46], [5.54, 1.46, 21.46], [4.34, 3.64, 21.6], [2.89, 5.7, 21.6], [1.63, 7.96, 21.48], [0.48, 10.32, 21.5], [-9.78, 10.31, 21.6], [-11.1, 12.38, 21.5], [-5.91, 8.01, 21.44], [-7.19, 10.26, 21.48], [-8.49, 12.44, 21.46], [-3.31, 8.0, 21.48], [-4.57, 10.09, 21.5], [-5.92, 12.32, 21.46], [-0.78, 8.03, 21.46], [-1.98, 10.21, 21.6], [-3.43, 12.26, 21.6], [-4.69, 14.53, 21.48], [-1.04, 1.06, 12.81], [-4.24, 4.38, 12.83], [-3.56, 1.82, 12.83], [-9.28, 5.81, 12.88], [-6.75, 5.04, 12.89], [-6.12, 2.5, 12.83], [-5.47, 0.01, 12.82], [-8.69, 3.22, 12.83], [-8.04, 0.7, 12.81], [-7.39, -1.82, 12.82], [-11.22, 4.03, 12.84], [-10.58, 1.44, 12.83], [-6.34, 6.54, 14.99], [-3.18, 3.26, 14.95], [-2.54, 0.71, 14.93], [-8.24, 4.71, 14.95], [-5.69, 3.98, 14.98], [-5.07, 1.45, 14.96], [-10.76, 5.46, 14.93], [-7.6, 2.17, 14.94], [-6.96, -0.38, 14.94], [-12.66, 3.62, 14.94], [-10.14, 2.89, 14.93], [-9.5, 0.34, 14.94], [-1.07, 1.07, 17.1], [-4.21, 4.36, 17.12], [-3.59, 1.8, 17.11], [-9.29, 5.81, 17.09], [-6.75, 5.09, 17.11], [-6.13, 2.54, 17.12], [-5.49, -0.02, 17.1], [-8.66, 3.26, 17.08], [-8.02, 0.72, 17.1], [-13.7, 4.72, 17.1], [-11.17, 4.0, 17.08], [-10.54, 1.44, 17.1], [7.8, 3.27, 12.86], [4.6, 6.56, 12.83], [5.28, 4.01, 12.84], [-0.38, 8.01, 12.81], [2.1, 7.24, 12.82], [2.72, 4.7, 12.83], [3.37, 2.2, 12.83], [0.16, 5.41, 12.83], [0.81, 2.88, 12.82], [1.46, 0.36, 12.82], [-2.36, 6.21, 12.83], [-1.73, 3.64, 12.81], [2.52, 8.73, 14.94], [5.67, 5.45, 14.97], [6.3, 2.9, 14.96], [0.62, 6.91, 14.91], [3.15, 6.18, 14.96], [3.78, 3.64, 14.96], [-1.91, 7.65, 14.89], [1.25, 4.36, 14.94], [1.88, 1.81, 14.94], [-3.81, 5.82, 14.96], [-1.29, 5.08, 14.93], [-0.65, 2.53, 14.94], [7.78, 3.26, 17.11], [4.63, 6.55, 17.12], [5.25, 3.99, 17.12], [-0.44, 8.0, 17.07], [2.09, 7.28, 17.1], [2.72, 4.73, 17.12], [3.36, 2.17, 17.1], [0.2, 5.46, 17.08], [0.83, 2.91, 17.1], [-4.85, 6.92, 17.11], [-2.32, 6.19, 17.08], [-1.69, 3.63, 17.1], [1.49, 9.82, 12.81], [-1.72, 13.12, 12.83], [-1.04, 10.57, 12.82], [-6.72, 14.57, 12.84], [-4.23, 13.8, 12.82], [-3.59, 11.26, 12.82], [-2.98, 8.72, 12.7], [-6.15, 11.98, 12.83], [-5.51, 9.48, 12.83], [-4.88, 6.93, 12.88], [-8.68, 12.79, 12.84], [-8.05, 10.2, 12.83], [-3.8, 15.3, 14.94], [-0.66, 12.01, 14.95], [-0.02, 9.46, 14.92], [-5.7, 13.48, 14.92], [-3.17, 12.74, 14.96], [-2.55, 10.18, 14.91], [-8.23, 14.22, 14.92], [-5.06, 10.93, 14.95], [-4.44, 8.37, 14.94], [-10.13, 12.39, 14.94], [-7.61, 11.66, 14.93], [-6.97, 9.11, 14.95], [1.46, 9.83, 17.09], [-1.69, 13.12, 17.11], [-1.07, 10.55, 17.11], [-6.75, 14.57, 17.08], [-4.22, 13.85, 17.1], [-3.59, 11.3, 17.11], [-2.96, 8.74, 17.09], [-6.12, 12.03, 17.08], [-5.49, 9.48, 17.1], [-11.17, 13.48, 17.1], [-8.64, 12.76, 17.08], [-8.01, 10.2, 17.1], [-0.81, 0.7, 0.18], [-10.95, 0.73, 0.22], [-12.23, 2.95, 0.23], [-7.15, -1.45, 0.18], [-8.44, 0.71, 0.18], [-9.71, 2.91, 0.19], [-10.92, 5.11, 0.19], [-5.87, 0.71, 0.22], [-7.19, 2.86, 0.23], [-8.41, 5.07, 0.19], [-3.31, 0.7, 0.23], [-4.62, 2.9, 0.28], [-5.9, 5.08, 0.22], [-14.71, 4.37, 2.26], [-9.66, -0.02, 2.26], [-10.94, 2.18, 2.27], [-12.19, 4.39, 2.27], [-7.14, -0.01, 2.26], [-8.42, 2.17, 2.26], [-9.67, 4.36, 2.25], [-4.6, -0.01, 2.27], [-5.88, 2.17, 2.3], [-7.14, 4.36, 2.27], [-2.06, -0.03, 2.27], [-3.34, 2.17, 2.3], [-4.61, 4.38, 2.29], [-10.92, 3.64, 4.32], [-5.86, -0.73, 4.33], [-7.14, 1.44, 4.33], [-8.39, 3.64, 4.31], [-3.33, -0.74, 4.32], [-4.6, 1.45, 4.35], [-5.86, 3.64, 4.34], [-7.11, 5.83, 4.32], [-2.07, 1.44, 4.34], [-12.18, 1.45, 4.34], [-13.44, 3.65, 4.34], [-8.39, -0.75, 4.33], [-9.66, 1.44, 4.32], [-9.64, 2.89, 6.36], [-10.91, 5.11, 6.37], [-5.88, 0.73, 6.4], [-7.12, 2.9, 6.37], [-8.37, 5.1, 6.35], [-3.34, 0.72, 6.4], [-4.59, 2.92, 6.42], [-5.81, 5.12, 6.39], [-0.78, 0.71, 6.4], [-10.9, 0.7, 6.4], [-12.16, 2.91, 6.39], [-7.11, -1.47, 6.41], [-8.39, 0.7, 6.4], [-8.37, 2.16, 8.43], [-9.63, 4.35, 8.38], [-4.64, 0.0, 8.43], [-5.85, 2.21, 8.48], [-7.05, 4.37, 8.37], [-2.07, -0.0, 8.44], [-3.34, 2.17, 8.49], [-4.5, 4.4, 8.5], [-14.66, 4.37, 8.49], [-9.66, -0.05, 8.5], [-10.88, 2.13, 8.44], [-12.14, 4.34, 8.45], [-7.13, -0.01, 8.49], [-12.1, 1.39, 10.58], [-9.52, 1.41, 10.54], [-13.37, 3.56, 10.56], [-5.9, -0.86, 10.52], [-10.78, 3.51, 10.45], [-3.43, -0.72, 10.42], [-7.06, 1.45, 10.56], [-4.65, 1.42, 10.57], [-8.29, 3.63, 10.4], [-2.13, 1.48, 10.55], [-5.72, 3.67, 10.58], [-8.39, -0.76, 10.59], [8.04, 2.89, 0.18], [-2.1, 2.92, 0.22], [-3.38, 5.14, 0.23], [1.7, 0.74, 0.18], [0.41, 2.9, 0.18], [-0.86, 5.1, 0.19], [-2.07, 7.3, 0.19], [2.98, 2.9, 0.22], [1.66, 5.05, 0.24], [0.44, 7.26, 0.19], [5.54, 2.89, 0.23], [4.22, 5.09, 0.28], [2.95, 7.26, 0.22], [-5.86, 6.56, 2.26], [-0.82, 2.17, 2.26], [-2.09, 4.37, 2.28], [-3.34, 6.58, 2.26], [1.7, 2.18, 2.26], [0.42, 4.36, 2.27], [-0.82, 6.56, 2.26], [4.25, 2.18, 2.27], [2.96, 4.36, 2.3], [1.71, 6.54, 2.28], [6.79, 2.16, 2.26], [5.51, 4.36, 2.29], [4.24, 6.56, 2.3], [-2.06, 5.83, 4.32], [2.98, 1.46, 4.33], [1.71, 3.64, 4.34], [0.46, 5.82, 4.33], [5.52, 1.45, 4.31], [4.25, 3.64, 4.34], [2.99, 5.83, 4.35], [1.74, 8.02, 4.33], [6.79, 3.62, 4.33], [-3.34, 3.63, 4.35], [-4.58, 5.84, 4.33], [0.46, 1.45, 4.34], [-0.81, 3.63, 4.34], [-0.79, 5.09, 6.39], [-2.02, 7.31, 6.35], [2.98, 2.92, 6.4], [1.73, 5.11, 6.41], [0.49, 7.29, 6.38], [5.51, 2.91, 6.37], [4.26, 5.1, 6.41], [3.03, 7.29, 6.4], [8.09, 2.9, 6.4], [-2.06, 2.88, 6.41], [-3.3, 5.09, 6.38], [1.74, 0.73, 6.41], [0.46, 2.91, 6.42], [0.5, 4.38, 8.48], [-0.73, 6.56, 8.43], [4.22, 2.19, 8.43], [3.0, 4.39, 8.48], [1.79, 6.6, 8.44], [6.75, 2.21, 8.37], [5.52, 4.37, 8.48], [4.3, 6.56, 8.47], [-5.68, 6.6, 8.45], [-0.78, 2.14, 8.49], [-2.01, 4.3, 8.45], [-3.17, 6.55, 8.39], [1.73, 2.18, 8.5], [1.66, 8.14, 10.53], [-3.24, 3.64, 10.58], [-0.6, 3.52, 10.56], [2.98, 1.3, 10.53], [-1.73, 5.57, 10.5], [5.4, 1.41, 10.42], [1.82, 3.64, 10.57], [4.21, 3.6, 10.56], [0.64, 5.95, 10.47], [6.71, 3.77, 10.57], [3.06, 5.89, 10.58], [0.52, 1.4, 10.59], [1.72, 9.46, 0.17], [-8.42, 9.49, 0.22], [-9.7, 11.71, 0.24], [-4.62, 7.3, 0.18], [-5.91, 9.46, 0.18], [-7.18, 11.67, 0.19], [-8.4, 13.87, 0.19], [-3.34, 9.47, 0.22], [-4.66, 11.62, 0.24], [-5.88, 13.82, 0.19], [-0.78, 9.46, 0.23], [-2.1, 11.66, 0.28], [-3.37, 13.84, 0.22], [-12.18, 13.12, 2.26], [-7.14, 8.73, 2.26], [-8.41, 10.94, 2.28], [-9.66, 13.14, 2.27], [-4.62, 8.75, 2.26], [-5.9, 10.92, 2.27], [-7.14, 13.12, 2.26], [-2.07, 8.75, 2.27], [-3.35, 10.93, 2.29], [-4.61, 13.11, 2.27], [0.47, 8.73, 2.26], [-0.81, 10.93, 2.29], [-2.08, 13.13, 2.29], [-8.39, 12.4, 4.33], [-3.32, 8.03, 4.32], [-4.6, 10.21, 4.34], [-5.86, 12.39, 4.32], [-0.78, 8.02, 4.31], [-2.06, 10.21, 4.34], [-3.33, 12.4, 4.34], [-4.58, 14.58, 4.33], [0.47, 10.2, 4.33], [-9.65, 10.2, 4.35], [-10.9, 12.4, 4.34], [-5.85, 8.02, 4.34], [-7.13, 10.19, 4.34], [-7.11, 11.65, 6.38], [-8.38, 13.86, 6.37], [-3.32, 9.5, 6.4], [-4.59, 11.68, 6.4], [-5.84, 13.86, 6.37], [-0.78, 9.48, 6.38], [-2.05, 11.68, 6.4], [-3.3, 13.86, 6.4], [1.74, 9.46, 6.41], [-8.37, 9.45, 6.41], [-9.63, 11.65, 6.4], [-4.54, 7.31, 6.4], [-5.83, 9.47, 6.42], [-5.82, 10.96, 8.46], [-7.1, 13.13, 8.39], [-2.06, 8.78, 8.4], [-3.32, 10.98, 8.47], [-4.55, 13.17, 8.44], [0.44, 8.74, 8.48], [-0.81, 10.93, 8.47], [-2.02, 13.12, 8.48], [-12.15, 13.13, 8.49], [-7.07, 8.76, 8.49], [-8.35, 10.9, 8.45], [-9.63, 13.11, 8.44], [-4.51, 8.77, 8.54], [-4.64, 14.72, 10.52], [-9.59, 10.22, 10.57], [-6.98, 10.28, 10.55], [-10.88, 12.35, 10.56], [-3.85, 6.63, 10.64], [-8.28, 12.34, 10.44], [-1.24, 7.92, 10.49], [-4.55, 10.32, 10.57], [-2.16, 10.21, 10.55], [-5.78, 12.57, 10.46], [0.34, 10.16, 10.56], [-3.3, 12.49, 10.58], [-5.73, 8.18, 10.62], [-7.04, 6.0, 10.55]]}, "run_times": ["search for forms and paths on the learned potential PET-MAD, 8 runs (107 to 417 atoms): 3 to 4,133 s each on 8 vCPUs (AMD EPYC, Intel Xeon).", "search for forms and paths on the learned potential PET-MAD, 2 runs (416 to 418 atoms): 2,861 to 7,000 s each on 60 vCPUs (Intel Xeon).", "force constants on the learned potential PET-MAD, from which DFT's optimiser starts, 13 runs (416 to 417 atoms): 96 to 215 s each on 32 vCPUs (AMD EPYC, Intel Xeon).", "r²SCAN relaxations of forms, paths and saddles in the DFT code, 15 runs (416 to 417 atoms): 64 to 179 s each on one H100.", "search for forms and paths on the learned potential PET-MAD, 6 runs (416 to 417 atoms): 3 to 251 s each on 32 vCPUs (AMD EPYC, Intel Xeon).", "r²SCAN single point, with a search for lower electronic states, in the DFT code, 19 runs (107 to 417 atoms): 34 to 328 s each on one H100.", "PBEsol stresses of the perfect crystal, for its lattice, in the DFT code (1 atoms): 4 s on 16 vCPUs (AMD EPYC).", "PBEsol single point, with a search for lower electronic states, in the DFT code, 7 runs (416 to 417 atoms): 78 to 90 s each on one H100.", "RPBE stresses of the perfect crystal, for its lattice, in the DFT code (1 atoms): 5 s on 16 vCPUs (AMD EPYC).", "RPBE single point, with a search for lower electronic states, in the DFT code, 7 runs (416 to 417 atoms): 84 to 113 s each on one H100.", "r²SCAN relaxations of forms, paths and saddles in the DFT code, 5 runs (107 to 108 atoms): 232 to 726 s each on 8 vCPUs (AMD EPYC 9755).", "PBEsol single point, with a search for lower electronic states, in the DFT code, 4 runs (107 to 108 atoms): 311 to 730 s each on 8 vCPUs (AMD EPYC, AMD EPYC 9755).", "RPBE single point, with a search for lower electronic states, in the DFT code, 4 runs (107 to 108 atoms): 339 to 771 s each on 8 vCPUs (AMD EPYC, AMD EPYC 9755).", "r²SCAN single point, with a search for lower electronic states, in the DFT code (108 atoms): 371 s on 16 vCPUs (AMD EPYC)."]}